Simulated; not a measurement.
{"formula": "Eu2(CN2)Cl2", "space_group": "C2/m", "property": "Mössbauer parameters", "of": {"nucleus": "151Eu"}, "method": {"name": "r²SCAN", "program": "dft", "known_error": "In our tests its isomer shifts missed 26 measured ones by 1.3 mm/s on average, of a range of 14."}, "notes": ["The parameters are for atoms at rest. Velocities are for the γ ray of 21.54 keV. The coupling is eQVzz, for the ground level's tabulated quadrupole moment Q of +903 mb (Stone, IAEA, INDC(NDS)-0833, 2021).", "The isomer shift is against EuF₃, from the density at the nucleus by a straight line that is fitted to the measured shifts of 26 sites. It spreads the shifts of Eu(II) about half as widely again as they are measured. For Eu(III) it has held only in oxides and a fluoride. Beside Cl and Br, r²SCAN left that ion partly divalent, and its shift 4 mm/s too low. We haven't compared this nucleus's calculated couplings with measured ones.", "Spin–orbit coupling is left out, which can move the gradients at and beside Eu. In our tests it moved some heavy elements' by next to nothing, and Bi's in Bi₂Se₃ by over half.", "The gradients are those of the magnetic state, whose order, uneven filling of the orbitals or slight distortion can give a site a gradient or an asymmetry that the structure's symmetry forbids.", "The remaining notes are on the crystal's structure and ground state.", "r²SCAN can make the volume of a compound of divalent Eu 5% too small.", "r²SCAN puts europium's filled 4f states too high, so the real gap may be much wider than r²SCAN's.", "r²SCAN can choose the wrong magnetic order, or give one to a crystal that really has none."], "structure": {"cell": {"a": 9.626, "b": 4.192, "c": 7.188, "beta": 98.31}, "sites": [["Eu", "4i", 0.3185, 0, 0.23], ["C", "2a", 0, 0, 0], ["N", "4i", 0.1158, 0, 0.9466], ["Cl", "4i", 0.3714, 0, 0.6501]], "relaxed_in": "r²SCAN", "starting_structure": "a measured one from the Crystallography Open Database"}, "values": {"sites": {"Eu": {"isomer_shift_mm_per_s": -13.4, "quadrupole_coupling_mm_per_s": 6.09, "Vzz_1e21_V_per_m2": 4.84, "asymmetry": 0.41, "Vzz_axis": "at 60° to its shortest bond (to N)"}}}, "ground_state": {"method": "r²SCAN", "program": "dft", "energy_above_hull_meV_per_atom": 0, "magnetic_order": "ferromagnetic"}, "notes_on_the_results": {"notes": ["No hyperfine field is given, since in our tests at Eu and Gd its contact part was 3 to 8 times the whole measured field."]}, "run_times": {"this_property": ["r²SCAN single point with electric field gradients (7 atoms, 320 k-points, spin-polarised): 17 s on 16 vCPUs (AMD EPYC)."]}}